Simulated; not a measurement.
{"formula": "SbAsTeSe2", "space_group": "R3m", "property": "point defect", "of": {"defect": "Te on Se's site", "site": ["Se", "3a", 0, 0, 0.3875]}, "method": {"name": "DD-RSH-CAM supercell at one k-point, with the atoms held where r²SCAN+rVV10 left them after a search in PBEsol, and corrected for its size", "program": "VASP 6.6.1, with our DFT code for the band gap and the permittivities, and pydefect 0.10.1 for the correction"}, "notes": ["An electron that might trap itself beside it wasn't sought. Only the nearest neighbours are listed, so longer bonds may be left out.", "The remaining notes are on the crystal's structure and ground state.", "The ground state's two gaps alone don't show whether spin–orbit coupling has inverted the bands.", "Without spin–orbit coupling, a narrow gap in r²SCAN+rVV10 of a compound of Sb, Te, Hg or Tl can be too wide as well as too narrow.", "With spin–orbit coupling a gap in r²SCAN+rVV10 is usually too narrow, unless the bands are inverted, so it needn't be nearer the real one than the gap without."], "caution": "Some of these results are doubtful; see the notes after them.", "values": {"host_band_gap_eV": 0.33, "stable_charges": [0], "transition_levels": []}, "structure": {"cell": {"a": 3.994, "c": 29.117}, "sites": [["Sb", "3a", 0, 0, 0], ["As", "3a", 0, 0, 0.2115], ["Te", "3a", 0, 0, 0.8235], ["Se", "3a", 0, 0, 0.3875], ["Se", "3a", 0, 0, 0.6035]], "relaxed_in": "r²SCAN+rVV10", "starting_structure": "a calculated one, made by putting other elements into a structure from the Materials Project or the Crystallography Open Database and relaxing it with the learned potential PET-OMat"}, "ground_state": {"method": "r²SCAN+rVV10", "program": "our DFT code", "energy_above_hull_meV_per_atom": 6, "magnetic_order": "none"}, "notes_on_the_results": {"notes": ["Those differ slightly, which adds to the error of any difference between the runs, and can by itself fail a check.", "Charges from +2 to −2 were calculated, in a supercell of 50 atoms whose images lie 10.6 Å apart. There, at one mean-value k-point, away from Γ, VASP relaxed 16 defect structures with PBEsol, and then, with r²SCAN+rVV10, the best at each charge that the defect held. A relaxation stops, often at its first step in the second functional, once it is predicted to gain under 4 meV more in the first or 8 meV in the second, and that gain is counted. One that runs out of steps may have up to 50 meV left. The size correction (after Kumagai and Oba) uses a static permittivity of 20 to over 200 by axis, from our DFT code's perturbation theory with r²SCAN. That functional gives this crystal a direct gap of only 0.30 eV, so the permittivity is a rough one, from a coarse k-mesh that avoids the points of high symmetry. Of two sites it is on the one that is lowest at a charge of 0, by 0.19 eV in PBEsol. Its other charges were started only there, and on another site its levels may differ.", "VASP then ran DD-RSH-CAM on one of the defect's structures and on the perfect cell, with the atoms held. Those are the states that were stable in r²SCAN or might become so, and the hybrid hasn't tested any other charge. The valence-band top is the perfect cell's highest level, moved by r²SCAN's step from its k-point to the true top, and the gap of 0.3 eV is DD-RSH-CAM's by our DFT code. These values leave out spin–orbit coupling, which narrows the ground state's gap by 0.13 eV. DD-RSH-CAM's share of exact exchange falls from 100% at short range to 3% at long range, which is the inverse of the crystal's electronic permittivity, and is half way between at 0.4 Å.", "The defect is neutral at every Fermi level, with no level found in the gap. No positive state was found to be stable in the gap. No negative state was found to be stable in the gap.", "Counting from the valence-band top, the study from r²SCAN+rVV10's energies, in HSE06's gap of 0.5 eV, has no level in the gap.", "At a charge of 0, it has 3 Sb at 2.94 to 2.98 Å and 1 Te at 3.59 Å, where Se had 3 Sb at 2.79 Å and 1 Te at 3.78 Å."], "on_the_method": {"known_error": "This sort of defect wasn't checked systematically, but donors' levels deeper than 0.1 eV were 0.4 eV from measured ones on average, and anion vacancies' 0.2 eV."}}, "run_times": {"this_property": ["Our DFT code, r²SCAN DFPT permittivity and Born charges with their ground state (5 atoms, 392 k-points, further k-points of its own for the field's response): 62 s on 16 vCPUs (AMD EPYC).", "Our DFT code, RPA@r²SCAN dielectric matrix at one q-point with its ground state (5 atoms, 4 k-points, 1,204 empty bands, 150 eV screening cutoff): 9 s on 16 vCPUs (Intel Xeon).", "Our DFT code, DD-RSH-CAM single point (5 atoms, 121 k-points): 44 s on 16 vCPUs (Intel Xeon).", "Our DFT code, DD-RSH-CAM's screened stand-in single point with band energies, 3 runs (5 atoms, 121 k-points): from 46 s (bands at 3 k-points) to 2.4 min (bands at 7 k-points) on 16 vCPUs, summing to 4.2 min.", "Our DFT code, r²SCAN single point, 2 runs (5 atoms): 6 s (100 k-points) and 8 s (392 k-points) on 4 vCPUs (AMD EPYC).", "Our DFT code, r²SCAN single point with band energies, 3 runs (5 atoms, 200 k-points): from 6 s (bands at 3 k-points) to 18 s (bands at 104 k-points) on 4 vCPUs (AMD EPYC), summing to 32 s.", "Our DFT code, HSE06 single point with band energies (5 atoms, 121 k-points, bands at 6 k-points): 71 s on 16 vCPUs (Intel Xeon).", "Our DFT code, r²SCAN single point with band energies (5 atoms, 169 k-points, bands at 4 k-points): 5 s on 4 vCPUs (AMD EPYC 9R45).", "Our DFT code, r²SCAN DFPT permittivity and Born charges with their ground state (5 atoms, 100 k-points): 3.9 min on 4 vCPUs (AMD EPYC 9R45).", "Our DFT code, r²SCAN DFPT Γ-point phonons with their ground state (5 atoms, 100 k-points): 17 min on 4 vCPUs (Intel Xeon Platinum 8375C).", "pydefect, finite-size charge corrections, 12 runs: 2 to 4 s each on 4 vCPUs (AMD EPYC), summing to 36 s.", "Its runs, timed or not, include those on the perfect crystal, and the semilocal search for the defect's structures."]}}